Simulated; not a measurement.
{"material": "amorphous SiO₂/largely crystalline HfO₂ with an oxide layer of 75% V and 25% Ta", "family": "dipole layers between amorphous silica and largely crystalline hafnia", "design": {"dopant": "Ta", "codopant": "V", "share": 75}, "added_cations_1e14_per_cm2": {"Ta": 1.81, "V": 5.44}, "method": "Learned potentials made this structure. NEP89 quenched the two films, and PET-MAD relaxed them, and then, with every mass set to 25 u, melted the middle of the stack at 5000 K, held it at 3200 K for 4.5 ps, cooled it to 1400 K in 9 ps and then to 100 K, and relaxed it. r²SCAN at 500 eV (PAW, Γ point, dipole correction) then relaxed it for up to 12 steps, towards 0.12 eV/Å. Atoms tagged 0 stayed where the potentials put them, and those tagged 2 moved as one body. The undoped stacks' and crystalline oxides' values were calculated beforehand in the DFT code, with the same PAW files. A threshold shift is the vacuum step of a blank, which is the same stack with a layer of HfO₂, less this stack's.", "check_against_measurements": "This method missed its check: for six elements, differences between mean shifts were 0.32 V off, where 0.25 was allowed and predicting no change gives 0.44. That supports a large change's direction, and not its size. The other quantities are unchecked. No measured shift was compared for V.", "limits": "There is no silicon channel, gate metal or fixed charge, and the layer was put at the interface by hand. The potentials have no explicit long-range electrostatics. PET-MAD's energies favour large dipoles more than r²SCAN's do, so it probably exaggerates differences between layers. The slab's free faces can set its gap. The melt's height is fixed by an assumed volume for each oxide, which the added thickness mostly repeats.", "note": "This is one small glass. Its step scatters from glass to glass by 0.6 to 1.2 V, depending on the layer, so only the mean of many is a prediction. A state's shares are as the DFT code divides it among the atoms, and another division would give other shares.", "zero_of_the_shifts": "The blank only adds HfO₂ to HfO₂, which should shift nothing, yet its vacuum step lies 0.26 ± 0.05 V from that of the stack with no layer, for an unknown cause. So the zero of these shifts is unsure by about that much, and those from the blank were mostly more negative than the measured ones.", "threshold_shift_of_all_cells_V": {"mean": -0.383, "standard_error": 0.068, "cells": 124, "mean_from_the_stack_with_no_layer": -0.123}, "r2SCAN": {"vacuum_step_hafnia_less_silica_eV": -0.261, "slab_gap_eV": 1.006, "highest_filled_state_shares": {"Si": 0.0, "O": 0.93, "Hf": 0.06, "V": 0.0, "Ta": 0.0}, "lowest_empty_state_shares": {"Si": 0.02, "O": 0.27, "Hf": 0.0, "V": 0.71, "Ta": 0.0}, "threshold_shift_V": -1.657, "largest_force_left_eV_per_angstrom": 0.095, "dopants": {"Ta": {"effective_coordination_number": 4.53, "oxygen_bond_angstrom": 1.909, "share_of_its_oxygens_on_Si": 0.2, "share_of_its_oxygens_on_Hf": 0.5}, "V": {"effective_coordination_number": 3.88, "oxygen_bond_angstrom": 1.714, "share_of_its_oxygens_on_Si": 0.17, "share_of_its_oxygens_on_Hf": 0.62}}, "Si_O_Si_bridges": 45, "oxygens_on_one_Si": 6, "O_O_bonds": 0}, "structure_from_the_learned_potentials": {"cell_angstrom": [10.5, 10.5, 30.0], "elements": "Si Si O O Si O Si O O O O O Si O O O Si O O O O Si O O Si O O O O O Si O O O O O O Si O O Si O O O Si O O O O O O Si O Si O O O Si O Si Si O Si Si Si Si Si O Si O Si O O O O Hf O Hf O O Hf O O Hf Hf Hf O Hf Hf O Hf O O O O O O O O Hf Hf O O O Hf Hf O Hf O O O O O Hf O O Hf Hf O O O Hf O O O O O Hf O O O Hf Hf O O O O Hf Hf Hf O O O O O O O O O O O O O V V O O O O O Ta Ta O O V V O O V O V O", "tags": "1110110010101001010011110011100110001110111001110010000001111010000001102221222211111211211112222121222122122211211222111121112111222122112121211111111111111111111111111111", "positions_angstrom": [[10.286, 7.751, 11.332], [10.111, 4.511, 11.536], [9.45, 7.803, 9.978], [8.092, 8.083, 7.793], [0.205, 2.801, 9.129], [5.318, 0.795, 18.186], [3.524, 4.917, 7.818], [3.116, 3.634, 6.874], [2.837, 8.486, 10.577], [4.098, 6.416, 5.327], [4.222, 3.177, 11.433], [0.769, 2.7, 5.897], [8.19, 8.267, 13.45], [2.774, 8.664, 6.296], [2.64, 6.227, 7.459], [7.714, 1.724, 9.709], [5.498, 5.743, 5.959], [0.263, 4.144, 10.07], [1.29, 6.825, 5.371], [4.812, 10.078, 5.891], [5.196, 9.042, 10.298], [4.427, 4.61, 10.649], [0.415, 9.186, 11.851], [3.564, 0.564, 10.778], [6.309, 0.128, 6.085], [5.06, 5.32, 7.465], [3.772, 5.973, 11.276], [1.051, 6.813, 10.965], [3.509, 4.454, 9.334], [6.863, 2.955, 7.528], [2.055, 2.389, 6.854], [5.161, 1.97, 9.285], [7.231, 0.21, 16.179], [10.346, 6.828, 7.712], [1.585, 2.335, 8.412], [8.13, 5.674, 8.806], [0.536, 1.132, 12.858], [7.444, 0.727, 10.962], [6.006, 1.129, 11.61], [6.619, 6.899, 5.903], [9.947, 1.718, 11.778], [10.416, 1.622, 10.233], [6.862, 7.084, 10.552], [3.594, 10.123, 8.326], [2.75, 7.057, 6.066], [8.669, 5.256, 11.265], [6.057, 4.702, 10.422], [7.575, 9.736, 10.366], [6.418, 1.572, 5.326], [9.166, 7.465, 5.471], [8.626, 0.841, 12.031], [3.431, 10.082, 6.719], [10.021, 4.987, 5.96], [7.791, 7.989, 6.185], [2.642, 0.963, 6.356], [6.151, 4.342, 5.351], [6.517, 0.387, 7.67], [2.6, 7.124, 11.464], [9.276, 7.41, 12.567], [3.756, 9.671, 9.925], [4.696, 1.736, 10.828], [9.66, 3.036, 7.881], [7.41, 5.596, 10.281], [9.029, 7.041, 8.632], [10.364, 6.546, 6.101], [6.956, 3.012, 5.895], [6.589, 1.735, 8.555], [8.534, 3.008, 5.498], [9.867, 3.431, 6.306], [2.138, 4.088, 17.029], [6.592, 8.597, 10.95], [7.341, 9.453, 5.632], [5.915, 7.361, 24.668], [8.307, 9.11, 22.661], [3.107, 0.36, 24.616], [5.282, 10.271, 16.403], [5.586, 2.11, 22.857], [9.724, 0.356, 23.146], [5.914, 0.361, 24.669], [3.058, 9.111, 22.659], [8.095, 5.66, 20.573], [6.602, 9.536, 19.851], [4.804, 3.722, 17.408], [10.455, 0.179, 19.142], [3.58, 2.967, 15.983], [7.059, 9.11, 24.246], [0.582, 7.145, 17.127], [2.14, 2.103, 20.638], [4.473, 7.36, 23.142], [3.12, 4.045, 14.326], [0.957, 5.846, 20.493], [7.765, 7.557, 14.805], [5.42, 5.682, 18.899], [5.586, 5.61, 22.856], [3.057, 2.111, 22.659], [0.665, 0.357, 24.672], [3.057, 5.613, 22.66], [4.706, 1.404, 15.514], [8.355, 3.861, 24.62], [3.762, 4.307, 19.28], [1.811, 5.607, 24.247], [5.914, 3.861, 24.67], [0.336, 9.109, 22.859], [9.5, 8.846, 18.846], [7.06, 5.609, 24.247], [1.81, 2.108, 24.246], [6.692, 1.621, 20.359], [7.06, 2.109, 24.247], [0.665, 3.858, 24.674], [3.106, 3.86, 24.615], [4.323, 7.482, 21.041], [7.447, 3.055, 16.568], [8.307, 2.111, 22.662], [5.609, 7.587, 19.492], [1.558, 7.665, 20.571], [3.107, 7.36, 24.618], [9.723, 7.358, 23.147], [4.474, 3.861, 23.142], [5.234, 8.594, 15.034], [9.462, 4.077, 21.1], [4.495, 3.856, 21.001], [6.644, 4.644, 17.478], [0.335, 5.608, 22.86], [4.154, 8.89, 18.941], [8.255, 5.928, 16.9], [9.961, 5.69, 19.094], [0.334, 2.108, 22.862], [2.992, 8.97, 20.523], [1.903, 4.114, 20.593], [1.659, 0.06, 20.216], [0.667, 7.358, 24.671], [1.812, 9.107, 24.246], [9.723, 3.858, 23.148], [6.254, 8.269, 17.32], [8.356, 7.36, 24.621], [8.356, 0.359, 24.619], [9.214, 0.175, 20.862], [8.307, 8.732, 20.585], [4.474, 0.362, 23.144], [8.636, 2.402, 20.254], [5.585, 9.111, 22.856], [3.146, 2.374, 19.05], [8.307, 5.612, 22.662], [0.685, 5.386, 15.362], [5.753, 5.896, 15.97], [8.795, 1.339, 18.395], [4.26, 0.352, 20.958], [1.316, 9.596, 14.512], [3.226, 9.752, 16.516], [9.577, 7.122, 21.089], [2.046, 1.589, 15.87], [0.186, 2.099, 19.886], [7.772, 7.13, 19.094], [8.257, 1.525, 16.649], [1.857, 5.788, 16.955], [0.712, 10.232, 17.331], [6.88, 8.667, 12.566], [2.356, 5.892, 18.75], [0.735, 4.984, 12.62], [9.525, 1.481, 15.675], [1.936, 5.477, 14.066], [9.381, 7.001, 17.884], [9.12, 9.574, 13.902], [2.455, 7.127, 13.085], [0.185, 10.016, 13.354], [5.615, 0.49, 19.801], [2.936, 6.333, 15.81], [6.897, 7.258, 21.196], [1.809, 10.453, 16.085], [7.623, 4.038, 19.321], [6.249, 7.495, 15.798], [9.566, 3.174, 12.243]]}, "structure_after_r2SCAN": {"cell_angstrom": [10.5, 10.5, 30.0], "elements": "Si Si O O Si O Si O O O O O Si O O O Si O O O O Si O O Si O O O O O Si O O O O O O Si O O Si O O O Si O O O O O O Si O Si O O O Si O Si Si O Si Si Si Si Si O Si O Si O O O O Hf O Hf O O Hf O O Hf Hf Hf O Hf Hf O Hf O O O O O O O O Hf Hf O O O Hf Hf O Hf O O O O O Hf O O Hf Hf O O O Hf O O O O O Hf O O O Hf Hf O O O O Hf Hf Hf O O O O O O O O O O O O O V V O O O O O Ta Ta O O V V O O V O V O", "tags": "1110110010101001010011110011100110001110111001110010000001111010000001102221222211111211211112222121222122122211211222111121112111222122112121211111111111111111111111111111", "positions_angstrom": [[10.262, 7.745, 11.335], [10.068, 4.509, 11.524], [9.421, 7.806, 9.982], [8.092, 8.083, 7.793], [0.202, 2.798, 9.131], [5.061, 0.64, 18.043], [3.524, 4.917, 7.818], [3.116, 3.634, 6.874], [2.832, 8.495, 10.576], [4.098, 6.416, 5.327], [4.208, 3.179, 11.422], [0.769, 2.7, 5.897], [8.147, 8.232, 13.449], [2.774, 8.664, 6.296], [2.64, 6.227, 7.459], [7.712, 1.729, 9.709], [5.498, 5.743, 5.959], [0.227, 4.146, 10.056], [1.29, 6.825, 5.371], [4.812, 10.078, 5.891], [5.194, 9.064, 10.272], [4.4, 4.621, 10.658], [0.352, 9.197, 11.843], [3.556, 0.571, 10.775], [6.309, 0.128, 6.085], [5.06, 5.32, 7.465], [3.738, 5.977, 11.288], [1.033, 6.841, 10.92], [3.493, 4.466, 9.334], [6.863, 2.955, 7.528], [2.055, 2.389, 6.854], [5.161, 1.971, 9.282], [7.091, 0.216, 16.01], [10.346, 6.828, 7.712], [1.585, 2.335, 8.412], [8.13, 5.674, 8.806], [0.515, 1.131, 12.868], [7.438, 0.73, 10.962], [6.002, 1.137, 11.605], [6.619, 6.899, 5.903], [9.937, 1.716, 11.778], [10.42, 1.618, 10.235], [6.833, 7.095, 10.505], [3.594, 10.123, 8.326], [2.75, 7.057, 6.066], [8.626, 5.251, 11.259], [6.026, 4.717, 10.417], [7.565, 9.747, 10.346], [6.418, 1.572, 5.326], [9.166, 7.465, 5.471], [8.623, 0.828, 12.028], [3.431, 10.082, 6.719], [10.021, 4.987, 5.96], [7.791, 7.989, 6.185], [2.642, 0.963, 6.356], [6.151, 4.342, 5.351], [6.517, 0.387, 7.67], [2.569, 7.138, 11.467], [9.251, 7.389, 12.568], [3.745, 9.679, 9.926], [4.689, 1.739, 10.826], [9.66, 3.036, 7.881], [7.382, 5.603, 10.267], [9.029, 7.041, 8.632], [10.364, 6.546, 6.101], [6.956, 3.012, 5.895], [6.589, 1.735, 8.555], [8.534, 3.008, 5.498], [9.867, 3.431, 6.306], [1.898, 4.063, 16.966], [6.582, 8.605, 10.923], [7.341, 9.453, 5.632], [5.593, 7.279, 24.618], [7.985, 9.028, 22.611], [2.785, 0.278, 24.565], [5.146, 10.259, 16.204], [5.264, 2.029, 22.807], [9.402, 0.275, 23.096], [5.592, 0.279, 24.618], [2.735, 9.03, 22.608], [7.769, 5.593, 20.536], [6.276, 9.459, 19.816], [4.574, 3.625, 17.356], [10.174, 0.104, 19.103], [3.357, 2.907, 15.941], [6.736, 9.028, 24.195], [0.306, 7.066, 17.089], [1.852, 2.024, 20.58], [4.151, 7.279, 23.091], [2.986, 4.041, 14.312], [0.621, 5.751, 20.501], [7.676, 7.527, 14.787], [5.133, 5.609, 18.834], [5.264, 5.528, 22.806], [2.735, 2.03, 22.609], [0.343, 0.275, 24.621], [2.735, 5.532, 22.609], [4.493, 1.386, 15.359], [8.033, 3.78, 24.57], [3.48, 4.226, 19.233], [1.488, 5.526, 24.196], [5.592, 3.78, 24.62], [0.013, 9.027, 22.808], [9.206, 8.781, 18.799], [6.738, 5.528, 24.196], [1.488, 2.026, 24.196], [6.389, 1.546, 20.216], [6.737, 2.028, 24.196], [0.343, 3.777, 24.624], [2.783, 3.778, 24.564], [4.018, 7.397, 20.993], [7.245, 3.044, 16.468], [7.984, 2.03, 22.612], [5.286, 7.514, 19.448], [1.247, 7.554, 20.527], [2.784, 7.279, 24.567], [9.4, 7.276, 23.096], [4.152, 3.78, 23.092], [5.148, 8.554, 14.905], [9.153, 4.008, 21.042], [4.203, 3.777, 20.934], [6.387, 4.585, 17.429], [0.012, 5.527, 22.809], [3.818, 8.775, 18.894], [7.947, 5.92, 16.861], [9.668, 5.62, 19.045], [0.012, 2.027, 22.811], [2.672, 8.874, 20.477], [1.615, 4.039, 20.507], [1.348, -0.017, 20.209], [0.344, 7.276, 24.621], [1.489, 9.025, 24.195], [9.4, 3.776, 23.097], [6.031, 8.261, 17.24], [8.034, 7.279, 24.571], [8.034, 0.277, 24.569], [8.893, 0.11, 20.789], [7.993, 8.661, 20.54], [4.152, 0.28, 23.093], [8.356, 2.335, 20.181], [5.263, 9.029, 22.805], [2.879, 2.283, 18.994], [7.984, 5.531, 22.611], [0.507, 5.382, 15.259], [5.52, 5.872, 15.891], [8.56, 1.286, 18.295], [3.97, 0.272, 20.877], [1.22, 9.538, 14.508], [3.109, 9.687, 16.481], [9.257, 7.037, 21.041], [1.841, 1.512, 15.917], [-0.102, 2.027, 19.828], [7.473, 7.074, 19.061], [8.088, 1.531, 16.552], [1.622, 5.765, 16.954], [0.564, 10.09, 17.349], [6.868, 8.658, 12.534], [2.091, 5.857, 18.703], [0.692, 5.017, 12.567], [9.399, 1.506, 15.63], [1.846, 5.507, 14.073], [9.102, 6.953, 17.868], [9.065, 9.55, 13.893], [2.382, 7.164, 13.076], [0.123, 10.016, 13.353], [5.298, 0.41, 19.693], [2.728, 6.356, 15.836], [6.585, 7.186, 21.154], [1.668, 10.367, 16.117], [7.337, 3.972, 19.24], [6.107, 7.442, 15.748], [9.534, 3.168, 12.226]]}, "run_times": ["melt and quench of 2 cells with the learned potential PET-MAD, 64 runs (172 atoms): 4,335 to 5,712 s each on 4 vCPUs (AMD EPYC).", "r²SCAN relaxation, 128 runs (172 atoms): 114 to 1,247 s each on 16 vCPUs (AMD EPYC, Intel Xeon).", "HSE06 single point, 4 runs (172 atoms): 740 to 2,369 s each on 16 vCPUs (AMD EPYC, Intel Xeon)."]}